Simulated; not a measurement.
{"formula": "Ag3SeS", "space_group": "P-1", "property": "orbital make-up of the electronic states", "method": {"name": "r²SCAN, with Löwdin's projections of the states", "program": "our DFT code", "known_error": "In our tests on 61 crystals, our DFT code and VASP agreed within 0.05 eV on a centre and 1 point on a share nine times in ten, but another choice of orbitals often changes a share by 10 to 60% of itself, and typically moves a centre by 0.1 eV, or by 0.3 for an early metal's d and 0.7 for a metal's p."}, "notes": ["Our DFT code projects the states on free atoms' orbitals, made orthogonal by Löwdin's method, and our own script averages over energy, so counts and shares are approximate.", "A shell's centre is the mean energy of the middle 80% of its filled states, over all its element's atoms, and its marks are the means around their 10% and 90% points. Its count includes its share of the bonds, so a formally empty shell has one too.", "Energies are from the Fermi level, and states are counted down to −12 eV, or −17 for Se 4p and S 3p. A shell may have gaps between its marks, so its centre is a mean and needn't be a level. Weight in a distant band can pull a mark far out, and the centre too.", "Densities of states are of both spins, and are converged to about 5%, except beside narrow peaks and in dips. Those at the Fermi level are averaged over about 0.1 eV, so beside a steep edge they take in its tail.", "The rest of the states lies in shells that aren't named, such as most elements' outer s, or in no orbital, as between the atoms. Most metals' empty p shells aren't projected on, so their neighbours' counts and shares take in part of that weight.", "These states are calculated without spin–orbit coupling, which would split Se 4p."], "structure": {"cell": {"a": 5.241, "b": 5.271, "c": 8.223, "alpha": 96.81, "beta": 105.49, "gamma": 90.26}, "sites": [["Ag", "2i", 0.0606, 0.3088, 0.1739], ["Ag", "2i", 0.2616, 0.7425, 0.4868], ["Ag", "2i", 0.4229, 0.1802, 0.7889], ["Se", "2i", 0.4249, 0.6801, 0.7927], ["S", "2i", 0.0699, 0.816, 0.1992]], "relaxed_in": "r²SCAN", "starting_structure": "a calculated one from the Alexandria database"}, "values": {"filled_shells": {"Ag 4d": {"electrons_per_atom": 9.7, "centre_eV": -3.93, "lower_mark_eV": -5.2, "upper_mark_eV": -2.5}, "Se 4p": {"electrons_per_atom": 4.8, "centre_eV": -3.12, "lower_mark_eV": -5.7, "upper_mark_eV": -0.8}, "S 3p": {"electrons_per_atom": 4.8, "centre_eV": -3.2, "lower_mark_eV": -5.7, "upper_mark_eV": -0.8}}, "states_at_the_fermi_level_per_eV_per_atom": 0.21, "mean_states_per_eV_per_atom_in_ranges_from_the_fermi_level": {"−1.5 to 0 eV": 0.56, "−0.3 to 0 eV": 0.24, "0 to 0.3 eV": 0.2, "0 to 1.5 eV": 0.13}, "shares_at_the_fermi_level_percent": {"Se 4p": 34, "S 3p": 33, "Ag 4d": 27, "the rest": 7}, "states_at_the_fermi_level_per_eV_per_atom_of_its_element": {"Ag 4d": 0.093, "Se 4p": 0.35, "S 3p": 0.34}}, "ground_state": {"method": "r²SCAN", "program": "our DFT code", "energy_above_hull_meV_per_atom": 50, "magnetic_order": "none"}, "notes_on_the_results": {"notes": ["Within 1.5 eV of the Fermi level the density of states, per eV and atom and averaged over about 0.1 eV, is highest (0.91) at −1.15 eV. Within 1.5 eV of the Fermi level it is lowest (0.015) at +1.40 eV."]}, "run_times": {"this_property": ["Our DFT code, r²SCAN single point with density of states (10 atoms, 245 k-points, 1,521-point k-mesh for the density of states): 39 s on 16 vCPUs (AMD EPYC)."]}}